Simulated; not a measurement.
{"formula": "RuSi2", "space_group": "Cmce", "property": "Seebeck coefficient against doping and temperature", "of": {"carriers": "holes"}, "method": {"name": "Boltzmann equation at a constant relaxation time, on r²SCAN's bands with spin–orbit coupling", "program": "The DFT code and BoltzTraP2 26.3.1", "known_error": "In our tests on 18 doped crystals with gaps under 1 eV in r²SCAN, it missed 76 measured coefficients by 24 μV/K in the median, and nine in ten by under 100. Our checks add no k-points between the lines that a note describes, so a value can occasionally be off by several times what they show, above all where many bands cross near an edge, as in a supercell."}, "notes": ["In an intermetallic compound of a transition metal, HSE06 can make the gap far too wide.", "Each mass is that of one parabolic band with as many holes and the same conductivity or Seebeck coefficient. Those are of the holes alone, and count the undoped crystal's own among them.", "The values without an axis are for grains of all orientations side by side.", "While one sign of carrier conducts, the coefficient depends on how the relaxation time changes with energy, and not on its length. The second set of values has scattering in proportion to the density of states, which in doped crystals missed measurements by more, nearly always falling short, and sometimes had the wrong sign.", "Doping only moves the Fermi level in the static crystal's bands, which is crude at 10²¹ per cm³. Phonon drag and polarons are left out, and whether the crystal can be so doped or so heated isn't calculated.", "The remaining notes are on the crystal's structure and ground state.", "In an intermetallic compound, boride, carbide or silicide of a transition metal, the gap in r²SCAN can be too wide as well as too narrow."], "caution": "Some of these results are doubtful; see the notes after them.", "values": {"net_doping_per_cm3": [1e+18, 1e+19, 1e+20, 1e+21], "seebeck_coefficient_microvolt_per_K": {"300 K": [281, 112, 43, null], "600 K": [380, 196, 108, 85], "900 K": [405, 292, 174, 108]}, "seebeck_coefficient_with_scattering_by_density_of_states_microvolt_per_K": {"300 K": [232, 71, -27, null], "600 K": [316, 131, -9, -41], "900 K": [349, 188, 30, -60]}, "seebeck_coefficient_by_axis_microvolt_per_K": {"a": {"300 K": [280, 110, 33, null], "600 K": [374, 189, 91, 80], "900 K": [409, 276, 154, 103]}, "b": {"300 K": [284, 115, 51, null], "600 K": [387, 205, 124, 84], "900 K": [385, 307, 190, 107]}, "c": {"300 K": [282, 112, 45, null], "600 K": [380, 197, 110, 90], "900 K": [423, 294, 177, 115]}}, "conductivity_over_relaxation_time_1e18_per_ohm_m_s": {"300 K": [0.14, 1.3, 8.3, null], "600 K": [0.12, 1.2, 7.5, 37], "900 K": [0.14, 0.87, 6.2, 32]}, "conductivity_over_relaxation_time_by_axis_1e18_per_ohm_m_s": {"a": {"300 K": [0.17, 1.5, 8.5, null], "600 K": [0.14, 1.3, 7.6, 32], "900 K": [0.15, 0.95, 6.2, 28]}, "b": {"300 K": [0.13, 1.2, 8.6, null], "600 K": [0.11, 1.1, 7.8, 45], "900 K": [0.14, 0.86, 6.6, 38]}, "c": {"300 K": [0.13, 1.2, 7.7, null], "600 K": [0.11, 1.1, 6.9, 34], "900 K": [0.12, 0.8, 5.7, 31]}}, "undoped_seebeck_coefficient_microvolt_per_K": {"600 K": 532, "900 K": 366}, "undoped_seebeck_coefficient_with_scattering_by_density_of_states_microvolt_per_K": {"600 K": 630, "900 K": 398}, "undoped_seebeck_coefficient_by_axis_microvolt_per_K": {"a": {"600 K": 590, "900 K": 407}, "b": {"600 K": 406, "900 K": 286}, "c": {"600 K": 603, "900 K": 413}}, "undoped_conductivity_over_relaxation_time_1e18_per_ohm_m_s": {"600 K": 0.0033, "900 K": 0.081}, "undoped_conductivity_over_relaxation_time_by_axis_1e18_per_ohm_m_s": {"a": {"600 K": 0.0037, "900 K": 0.085}, "b": {"600 K": 0.0033, "900 K": 0.086}, "c": {"600 K": 0.0029, "900 K": 0.072}}, "undoped_carriers_of_each_sign_per_cm3": {"600 K": 2.4e+16, "900 K": 8e+17}, "fermi_level_below_the_valence_band_top_eV": {"300 K": [-0.02, 0.08, 0.31, null], "600 K": [-0.1, 0.04, 0.26, 0.48], "900 K": [-0.19, -0.03, 0.19, 0.45]}, "conductivity_mass_in_electron_masses": {"300 K": [0.2, 0.22, 0.34, null], "600 K": [0.23, 0.24, 0.38, 0.76], "900 K": [0.31, 0.33, 0.46, 0.87]}, "seebeck_mass_in_electron_masses": {"300 K": [0.19, 0.19, 0.31, null], "600 K": [0.21, 0.22, 0.43, 1.5], "900 K": [0.3, 0.32, 0.55, 1.3]}, "highest_power_factor_over_relaxation_time_1e10_W_per_m_K2_s": {"300 K": 13, "600 K": 28, "900 K": 39}, "doping_at_that_power_factor_per_cm3": {"300 K": 7e+20, "600 K": 7e+20, "900 K": 8e+20}, "seebeck_coefficient_at_that_power_factor_microvolt_per_K": {"300 K": 64, "600 K": 97, "900 K": 121}, "with_a_coefficient_of_at_least_100_microvolt_per_K": {"highest_power_factor_over_relaxation_time_1e10_W_per_m_K2_s": {"300 K": 1.7, "600 K": 28}, "doping_at_that_power_factor_per_cm3": {"300 K": 7e+18, "600 K": 7e+20}, "seebeck_coefficient_at_that_power_factor_microvolt_per_K": {"300 K": 139, "600 K": 101}}, "gap_of_these_bands_eV": 0.79}, "structure": {"cell": {"a": 10.136, "b": 8.071, "c": 8.172}, "sites": [["Ru", "8d", 0.2148, 0, 0], ["Ru", "8f", 0, 0.1887, 0.1829], ["Si", "16g", 0.1269, 0.0508, 0.7248], ["Si", "16g", 0.1277, 0.2227, 0.4441]], "relaxed_in": "r²SCAN", "starting_structure": "a calculated one from the Materials Project"}, "ground_state": {"method": "r²SCAN", "program": "dft", "energy_above_hull_meV_per_atom": 0, "magnetic_order": "none"}, "notes_on_the_results": {"notes": ["The undoped crystal's own electrons and holes change the coefficient by 10 μV/K or more up to 10¹⁸ per cm³ at 900 K, and the second set's often at heavier doping and lower temperature too. Those values hang on the gap, and on giving electrons and holes the same relaxation time. HSE06 gives these bands a gap of 1.13 eV.", "The bands have a gap of 0.79 eV, against a gap of 0.78 eV without spin–orbit coupling.", "Within 0.3 eV of their top, the valence bands have maxima at the zone-boundary point k = (1, 0, 0) (one valley). Here k is in the reciprocal axes of the conventional cell. Valleys with a barrier of under 15 meV between them count as one. Where two bands cross, the interpolation can make the crossing look like a valley.", "The sums count the calculated bands' states within 1.2 eV of the band edges, with BoltzTraP2's limit on the Fermi function's argument (fd._FD_XMAX) set to 60. For the second set, our script finds the mean squared velocity at each energy in bins of 0.005 meV, on up to eight randomly shifted k-meshes.", "BoltzTraP2 interpolated the bands from 408 k-points that symmetry leaves distinct, and misses further points near the edges by about 3 meV. The crystal's lattice planes lie up to 8.2 Å apart, so each k-point near a band edge was put on a line of 16 across the zone, at right angles to those planes. As a check, the sums were repeated with lines of half as many, and with a Fourier series that is smoother from one line to the next, each time with other random shifts. That changes the given tables of Seebeck coefficients and conductivities by 4% or less, with a coefficient's size taken as at least 86 μV/K and at most 500.", "The undoped values hang on the gap, and the coefficient above all on the assumption that electrons and holes have the same relaxation time. At 600 K they hold only for a perfect crystal, since a real one's defects can outnumber so few carriers. At 300 K so few carriers cross the gap that they aren't given.", "A null Seebeck coefficient at one doping is where the Fermi level would lie over 0.5 eV beyond the gap, which wasn't calculated.", "The highest power factor is sought among the dopings of 10¹⁷ to 10²¹ per cm³ that give the coefficient the carriers' own sign, and leave the Fermi level within 0.5 eV of the gap. At 300 and 600 K its coefficient is under 100 μV/K in size, so the carriers' own conduction of heat would leave a poor thermoelectric."]}, "run_times": {"this_property": ["r²SCAN+SOC single point with band energies (24 atoms, 60 k-points, bands at 32 k-points): 55 s on 4 vCPUs (AMD EPYC 9R45).", "r²SCAN+SOC single point with band energies (24 atoms, 60 k-points, bands at 108 k-points): 5 s on one H100 GPU.", "r²SCAN+SOC single point with band energies, 3 runs (24 atoms, 60 k-points): from 31 s (bands at 36 k-points) to 3.1 min (bands at 135 k-points) on 16 vCPUs, summing to 5.1 min.", "BoltzTraP2, band interpolation and Boltzmann transport, 3 runs (24 atoms, 17 bands): from 12 s (272 irreducible k-points) to 20 s (408 irreducible k-points) on 4 vCPUs (AMD EPYC), summing to 47 s.", "BoltzTraP2, band interpolation and search for valleys (24 atoms, 17 bands, 144 irreducible k-points): 2 s on 4 vCPUs (Intel Xeon).", "Together these used 89 vCPU-minutes and 5 s of an H100."]}}